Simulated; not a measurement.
{"formula": "SrNi2GeAs", "space_group": "I4mm", "property": "Bader charges", "method": {"name": "r²SCAN, with Bader's analysis of the density", "program": "our DFT code", "known_error": "In our tests on over 100 crystals, our DFT code's and VASP's mean charges of an element differed by 0.01 e in the median, and by about 0.3 e at most, in perchlorates, where our DFT code's match a calculation with all the electrons."}, "notes": ["A Bader charge is not an oxidation state: in a salt it's usually smaller, and in an alloy it also counts how the atoms share the space.", "Our own script averages the atoms' charges, and gives any maximum of the density on a bond between two like atoms of a non-metal or metalloid to those atoms.", "Electrons between the atoms, as in an electride, count as an atom's unless the density has a maximum there."], "structure": {"cell": {"a": 4.14, "c": 10.34}, "sites": [["Sr", "2a", 0, 0, 0], ["Ni", "4b", 0, 0.5, 0.2487], ["Ge", "2a", 0, 0, 0.3566], ["As", "2a", 0, 0, 0.6392]], "relaxed_in": "r²SCAN", "starting_structure": "a calculated one from the Open Quantum Materials Database"}, "values": {"mean_charges_e": {"Sr": 1.39, "Ni": -0.15, "Ge": -0.35, "As": -0.74}, "mean_basin_volumes_Å3": {"Sr": 17.7, "Ni": 14.2, "Ge": 20.2, "As": 22.2}}, "ground_state": {"method": "r²SCAN", "program": "our DFT code", "energy_above_hull_meV_per_atom": 38, "magnetic_order": "none"}, "run_times": {"this_property": ["Our DFT code, r²SCAN single point with Bader charges (5 atoms, 972 k-points): 21 s on 4 vCPUs (AMD EPYC)."]}}